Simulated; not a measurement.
{"series": "Wet etching by water, with 3 further water molecules: Si(OH)₂ in a ring of NH and SiH₂", "what_changes": "the ring's size", "about": "These values are gathered from the members' own records, and the series may have further members that aren't given here. A pair of members is compared in the methods that have both. The methods disagree on it if two put it in opposite orders, each by more than any stated margin, and it's otherwise too close to tell if one is within that margin. Signs are counted likewise. A percentage is null where the mean size is within the margin. Agreement between methods doesn't show that they're right.", "quantities": [{"quantity": "the free-energy barrier at 25 °C, in kJ/mol, as the largest rise from the separate reactants, their complex or an intermediate", "methods_and_checks": ["Each cluster is a free molecule, whose name gives the bond that breaks after a dash, or as atoms 1 and 2 of its SMILES, and one step's rate isn't a film's etch rate. The functionals' values are def2-TZVPD single points by PySCF 2.15.1, in SMD water unless another continuum is named, on B3LYP-D4's structures, which a learned potential proposed, and with B3LYP-D4's vibrations. Any CCSD(T) is Psi4 1.11's DLPNO, with MP2's correction to the basis limit and ωB97M-V's solvation. The separate reactants are the cluster alone, and the etchant with its waters, each at 1 mol/L but for water, which is pure. Every method's barrier is along the path whose top is the lowest found by ωB97M-V, though it may start from a minimum beside that path, and every method's highest free energy is on that same path, which needn't be the lowest by the other methods. These calculations missed their check against measurements. ωB97M-V's barriers are 13 kJ/mol (17%) off on average for molecules in water, and order 49 of 53 clearly different pairs rightly, but its differences are about as far off as the measured ones are large. Against films' etch rates it's 27 kJ/mol (30%) off for Si, Ge and their compounds, and 44 (54%) too low for metals' oxides. It orders only 24 of 35 clear pairs of films rightly, and wrongly makes nitride faster than silica in dilute HF, and Ge slower than Si in H₂O₂."], "members": [{"member": "Si(OH)₂–NH in the ring Si(OH)₂NH(SiH₂NH)", "note": "Associative.", "ωB97M-V": 42.9, "PBE0-D3(BJ)": 43.3, "r²SCAN-D4": 34.0, "LC-ωPBE-D3(BJ)": 46.4, "CCSD(T)": 50.4, "ωB97M-V in C-PCM": 46.3}, {"member": "Si(OH)₂–NH in the ring Si(OH)₂NH(SiH₂NH)₂", "note": "Direct.", "ωB97M-V": 93.6, "PBE0-D3(BJ)": 93.2, "r²SCAN-D4": 84.3, "LC-ωPBE-D3(BJ)": 94.7, "ωB97M-V in C-PCM": 101.7}, {"member": "Si(OH)₂–NH in the ring Si(OH)₂NH(SiH₂NH)₃", "note": "Associative. Its record lists a doubt.", "ωB97M-V": 87.3, "PBE0-D3(BJ)": 79.0, "r²SCAN-D4": 69.2, "LC-ωPBE-D3(BJ)": 82.5, "ωB97M-V in C-PCM": 89.8}], "agreement": {"margin": 4.0, "all methods": {"on_each_member's_sign": {"agree": 3, "disagree": 0}, "on_each_pair's_order": {"agree": 3, "disagree": 0}}, "PBE0-D3(BJ) against ωB97M-V": {"on_each_member's_sign": {"agree": 3, "disagree": 0}, "on_each_pair's_order": {"agree": 3, "disagree": 0}, "mean_difference": -2.77, "mean_absolute_difference_as_percent_of_the_mean_size": 4.1, "mean_absolute_difference_in_changes_between_members_as_percent_of_their_mean_size": 17.2}, "r²SCAN-D4 against ωB97M-V": {"on_each_member's_sign": {"agree": 3, "disagree": 0}, "on_each_pair's_order": {"agree": 3, "disagree": 0}, "mean_difference": -12.1, "mean_absolute_difference_as_percent_of_the_mean_size": 16.2, "mean_absolute_difference_in_changes_between_members_as_percent_of_their_mean_size": 18.1}, "LC-ωPBE-D3(BJ) against ωB97M-V": {"on_each_member's_sign": {"agree": 3, "disagree": 0}, "on_each_pair's_order": {"agree": 3, "disagree": 0}, "mean_difference": -0.0667, "mean_absolute_difference_as_percent_of_the_mean_size": 4.2, "mean_absolute_difference_in_changes_between_members_as_percent_of_their_mean_size": 16.4}, "ωB97M-V in C-PCM against ωB97M-V": {"on_each_member's_sign": {"agree": 3, "disagree": 0}, "on_each_pair's_order": {"agree": 3, "disagree": 0}, "mean_difference": 4.67, "mean_absolute_difference_as_percent_of_the_mean_size": 6.3, "mean_absolute_difference_in_changes_between_members_as_percent_of_their_mean_size": 11.0}}}, {"quantity": "the path's highest free energy above the separate reactants at 25 °C, in kJ/mol", "methods_and_checks": ["Each cluster is a free molecule, whose name gives the bond that breaks after a dash, or as atoms 1 and 2 of its SMILES, and one step's rate isn't a film's etch rate. The functionals' values are def2-TZVPD single points by PySCF 2.15.1, in SMD water unless another continuum is named, on B3LYP-D4's structures, which a learned potential proposed, and with B3LYP-D4's vibrations. Any CCSD(T) is Psi4 1.11's DLPNO, with MP2's correction to the basis limit and ωB97M-V's solvation. The separate reactants are the cluster alone, and the etchant with its waters, each at 1 mol/L but for water, which is pure. Every method's barrier is along the path whose top is the lowest found by ωB97M-V, though it may start from a minimum beside that path, and every method's highest free energy is on that same path, which needn't be the lowest by the other methods. These calculations missed their check against measurements. ωB97M-V's barriers are 13 kJ/mol (17%) off on average for molecules in water, and order 49 of 53 clearly different pairs rightly, but its differences are about as far off as the measured ones are large. Against films' etch rates it's 27 kJ/mol (30%) off for Si, Ge and their compounds, and 44 (54%) too low for metals' oxides. It orders only 24 of 35 clear pairs of films rightly, and wrongly makes nitride faster than silica in dilute HF, and Ge slower than Si in H₂O₂."], "members": [{"member": "Si(OH)₂–NH in the ring Si(OH)₂NH(SiH₂NH)", "ωB97M-V": 42.9, "PBE0-D3(BJ)": 43.3, "r²SCAN-D4": 34.0, "LC-ωPBE-D3(BJ)": 46.4, "CCSD(T)": 50.4, "ωB97M-V in C-PCM": 46.3}, {"member": "Si(OH)₂–NH in the ring Si(OH)₂NH(SiH₂NH)₂", "ωB97M-V": 93.6, "PBE0-D3(BJ)": 93.2, "r²SCAN-D4": 84.3, "LC-ωPBE-D3(BJ)": 94.7, "ωB97M-V in C-PCM": 101.7}, {"member": "Si(OH)₂–NH in the ring Si(OH)₂NH(SiH₂NH)₃", "ωB97M-V": 87.3, "PBE0-D3(BJ)": 79.0, "r²SCAN-D4": 69.2, "LC-ωPBE-D3(BJ)": 82.5, "ωB97M-V in C-PCM": 89.8}], "agreement": {"margin": 4.0, "all methods": {"on_each_member's_sign": {"agree": 3, "disagree": 0}, "on_each_pair's_order": {"agree": 3, "disagree": 0}}, "PBE0-D3(BJ) against ωB97M-V": {"on_each_member's_sign": {"agree": 3, "disagree": 0}, "on_each_pair's_order": {"agree": 3, "disagree": 0}, "mean_difference": -2.77, "mean_absolute_difference_as_percent_of_the_mean_size": 4.1, "mean_absolute_difference_in_changes_between_members_as_percent_of_their_mean_size": 17.2}, "r²SCAN-D4 against ωB97M-V": {"on_each_member's_sign": {"agree": 3, "disagree": 0}, "on_each_pair's_order": {"agree": 3, "disagree": 0}, "mean_difference": -12.1, "mean_absolute_difference_as_percent_of_the_mean_size": 16.2, "mean_absolute_difference_in_changes_between_members_as_percent_of_their_mean_size": 18.1}, "LC-ωPBE-D3(BJ) against ωB97M-V": {"on_each_member's_sign": {"agree": 3, "disagree": 0}, "on_each_pair's_order": {"agree": 3, "disagree": 0}, "mean_difference": -0.0667, "mean_absolute_difference_as_percent_of_the_mean_size": 4.2, "mean_absolute_difference_in_changes_between_members_as_percent_of_their_mean_size": 16.4}, "ωB97M-V in C-PCM against ωB97M-V": {"on_each_member's_sign": {"agree": 3, "disagree": 0}, "on_each_pair's_order": {"agree": 3, "disagree": 0}, "mean_difference": 4.67, "mean_absolute_difference_as_percent_of_the_mean_size": 6.3, "mean_absolute_difference_in_changes_between_members_as_percent_of_their_mean_size": 11.0}}}, {"quantity": "the free energy of the whole reaction with the neutral reagent, between separate molecules with no explicit water at 25 °C, in kJ/mol", "methods_and_checks": ["Each cluster is a free molecule, whose name gives the bond that breaks after a dash, or as atoms 1 and 2 of its SMILES, and one step's rate isn't a film's etch rate. The functionals' values are def2-TZVPD single points by PySCF 2.15.1, in SMD water unless another continuum is named, on B3LYP-D4's structures, which a learned potential proposed, and with B3LYP-D4's vibrations. Any CCSD(T) is Psi4 1.11's DLPNO, with MP2's correction to the basis limit and ωB97M-V's solvation. The separate reactants are the cluster alone, and the etchant with its waters, each at 1 mol/L but for water, which is pure.", "Against eight measured equilibria, ωB97M-V's net reactions are 28 kJ/mol (109%) too favourable for the four in which HF replaces a borate's OH, and 6 (47%) off on average for the rest."], "members": [{"member": "Si(OH)₂–NH in the ring Si(OH)₂NH(SiH₂NH)", "ωB97M-V": -90.6, "PBE0-D3(BJ)": -90.3, "r²SCAN-D4": -98.2, "LC-ωPBE-D3(BJ)": -87.8, "CCSD(T)": -89.7, "ωB97M-V in C-PCM": -92.8}, {"member": "Si(OH)₂–NH in the ring Si(OH)₂NH(SiH₂NH)₂", "ωB97M-V": -29.1, "PBE0-D3(BJ)": -30.7, "r²SCAN-D4": -36.7, "LC-ωPBE-D3(BJ)": -25.5, "CCSD(T)": -25.2, "ωB97M-V in C-PCM": -32.7}, {"member": "Si(OH)₂–NH in the ring Si(OH)₂NH(SiH₂NH)₃", "ωB97M-V": -14.1, "PBE0-D3(BJ)": -19.0, "r²SCAN-D4": -24.1, "LC-ωPBE-D3(BJ)": -12.3, "CCSD(T)": -13.2, "ωB97M-V in C-PCM": -15.2}], "agreement": {"margin": 4.0, "all methods": {"on_each_member's_sign": {"agree": 3, "disagree": 0}, "on_each_pair's_order": {"agree": 3, "disagree": 0}}, "PBE0-D3(BJ) against ωB97M-V": {"on_each_member's_sign": {"agree": 3, "disagree": 0}, "on_each_pair's_order": {"agree": 3, "disagree": 0}, "mean_difference": -2.07, "mean_absolute_difference_as_percent_of_the_mean_size": 5.1, "mean_absolute_difference_in_changes_between_members_as_percent_of_their_mean_size": 6.8}, "r²SCAN-D4 against ωB97M-V": {"on_each_member's_sign": {"agree": 3, "disagree": 0}, "on_each_pair's_order": {"agree": 3, "disagree": 0}, "mean_difference": -8.4, "mean_absolute_difference_as_percent_of_the_mean_size": 18.8, "mean_absolute_difference_in_changes_between_members_as_percent_of_their_mean_size": 3.1}, "LC-ωPBE-D3(BJ) against ωB97M-V": {"on_each_member's_sign": {"agree": 3, "disagree": 0}, "on_each_pair's_order": {"agree": 3, "disagree": 0}, "mean_difference": 2.73, "mean_absolute_difference_as_percent_of_the_mean_size": 6.1, "mean_absolute_difference_in_changes_between_members_as_percent_of_their_mean_size": 2.4}, "CCSD(T) against ωB97M-V": {"on_each_member's_sign": {"agree": 3, "disagree": 0}, "on_each_pair's_order": {"agree": 3, "disagree": 0}, "mean_difference": 1.9, "mean_absolute_difference_as_percent_of_the_mean_size": 4.3, "mean_absolute_difference_in_changes_between_members_as_percent_of_their_mean_size": 3.9}, "ωB97M-V in C-PCM against ωB97M-V": {"on_each_member's_sign": {"agree": 3, "disagree": 0}, "on_each_pair's_order": {"agree": 3, "disagree": 0}, "mean_difference": -2.3, "mean_absolute_difference_as_percent_of_the_mean_size": 5.2, "mean_absolute_difference_in_changes_between_members_as_percent_of_their_mean_size": 3.3}}}]}